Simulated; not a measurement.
{"formula": "Ag5CuF8", "space_group": "I-4", "property": "orbital make-up of the electronic states", "method": {"name": "r²SCAN+U (U = 3 eV on Cu), with Löwdin's projections of the states", "program": "our DFT code", "known_error": "In our tests on eleven compounds of Cr to Ni, VASP's U, which acts on other orbitals than our DFT code's, gave the d states 1 to 9 points more of the valence edge, in one made the lowest empty state another band's, and moved the d states' centre up by up to 0.4 eV and the anion's p down by up to 0.6 in the five where those were compared, while another choice of orbitals often changes a share by 10 to 60% of itself."}, "notes": ["Our DFT code projects the states on free atoms' orbitals, made orthogonal by Löwdin's method, and our own script averages over energy, so counts and shares are approximate.", "A shell's centre is the mean energy of the middle 80% of its filled states, over all its element's atoms, and its marks are the means around their 10% and 90% points. Its count includes its share of the bonds, so a formally empty shell has one too.", "What a shell has below the lowest energy that is counted, as in the 2s bands of N, O and F, is left out, so its count can be short.", "Energies are from the valence-band top, and states are counted down to −12 eV. A shell may have gaps between its marks, so its centre is a mean and needn't be a level. Weight in a distant band can pull a mark far out, and the centre too.", "The U lowers the filled states of the shell that it acts on and raises the empty ones, so these figures depend on its size.", "The shares of the highest filled and the lowest empty state are means over any states that are degenerate with them. Those within 0.3 eV can differ, since a flatter band nearby can outweigh that state.", "The rest of the states lies in shells that aren't named, such as most elements' outer s, or in no orbital, as between the atoms. Most metals' empty p shells aren't projected on, so their neighbours' counts and shares take in part of that weight.", "The remaining notes are on the crystal's structure and ground state.", "r²SCAN+U can choose the wrong magnetic order, or give one to a crystal that really has none.", "Where Cu is beyond divalent, the gap and the moments can be false: r²SCAN with a U gave both to LaCuO₃, whose films are paramagnetic metals (Wang et al., arXiv:2504.07369, 2025)."], "caution": "The crystal's structure or ground state is in some doubt; see the notes after the results.", "structure": {"cell": {"a": 6.764, "c": 7.993}, "sites": [["Ag", "2a", 0, 0, 0], ["Ag", "8g", 0.0816, 0.2416, 0.6215], ["Cu", "2c", 0, 0.5, 0.25], ["F", "8g", 0.0502, 0.2249, 0.2853], ["F", "8g", 0.066, 0.3064, 0.9512]], "relaxed_in": "r²SCAN+U (U = 3 eV on Cu)", "starting_structure": "a calculated one from the Alexandria database"}, "values": {"filled_shells": {"Ag 4d": {"electrons_per_atom": 9.8, "centre_eV": -1.49, "lower_mark_eV": -3.9, "upper_mark_eV": -0.5}, "Cu 3d": {"electrons_per_atom": 9.1, "centre_eV": -3.72, "lower_mark_eV": -6.1, "upper_mark_eV": -2.1}, "F 2p": {"electrons_per_atom": 5.7, "centre_eV": -3.85, "lower_mark_eV": -5.5, "upper_mark_eV": -1.2}}, "shares_within_0.3_eV_of_the_valence_band_top_percent": {"Ag 4d": 65, "F 2p": 33, "the rest": 2}, "shares_within_0.3_eV_of_the_conduction_band_bottom_percent": {"Ag 4d": 62, "F 2p": 35, "the rest": 4}, "shares_of_the_highest_filled_state_percent": {"Ag 4d": 65, "F 2p": 34, "Cu 3d": 1, "the rest": 1}, "shares_of_the_lowest_empty_state_percent": {"Ag 4d": 63, "F 2p": 33, "Cu 3d": 1, "the rest": 4}, "other_spins_edge_below_the_valence_band_top_eV": 0.29, "other_spins_edge_above_the_conduction_band_bottom_eV": 0.92, "top_and_bottom_have_opposite_spins": true}, "ground_state": {"method": "r²SCAN+U", "program": "our DFT code", "energy_above_hull_meV_per_atom": 15, "magnetic_order": "ferromagnetic", "kind_of_order_is_decided_in_this_method": false}, "notes_on_the_results": {"notes": ["The remaining notes are on the crystal's structure and ground state.", "The magnetic order is undecided, since the lowest states are too close to rank with confidence.", "The gap depends on the order: in r²SCAN+U and on the same k-points, another state, with opposed spins and no net moment, has a gap that is 0.12 eV wider.", "The electrons with a U may settle in several states, and this is the lowest that a search found in this cell.", "The crystal has moments on Ag, which has no U, and in our tests on such compounds the gap in r²SCAN+U was typically a third of HSE06's."]}, "run_times": {"this_property": ["Our DFT code, r²SCAN+U single point with density of states (14 atoms, 6×6×6 k-mesh, 12×12×12 k-mesh for the density of states, spin-polarised): 1.7 min on 16 vCPUs (AMD EPYC)."]}}